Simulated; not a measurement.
{"series": "recombinative desorption, as the face changes (reaction: CH₃* + H* → CH₄(g); crystal: 4H-SiC; cover of the other sites: H)", "what_changes": "the face", "about": "These values are gathered from the members' own records, and the series may have further members that aren't given here. A pair of members is compared in the methods that have both. The methods disagree on it if two put it in opposite orders, each by more than any stated margin, and it's otherwise too close to tell if one is within that margin. Signs are counted likewise. A percentage is null where the mean size is within the margin. Agreement between methods doesn't show that they're right.", "quantities": [{"quantity": "the largest rise on the whole way from the reactants to the products, any desorption included, in eV", "methods_and_checks": ["Plane-wave PAW DFT on slabs in VASP 6.6.1, with no zero-point terms. A learned potential proposed the structures, r²SCAN+rVV10 converged them, and any other method is a single point on those. This sort of step missed our check against measurements. Against 6 measured barriers to the desorption of H₂ from Si, Ge and diamond, and of HCl and HBr from Ge, with zero-point terms added and the lowest of our mechanisms for each, r²SCAN+rVV10 was off by 0.33 eV on average (15% of their mean size), and too high in 4. On the same structures the error was 0.34 eV (15%) in HSE06-D3(BJ), 0.43 eV (19%) in rev-vdW-DF2, 0.49 eV (21%) in RPBE. Of 8 differences over 0.3 eV between those cases, r²SCAN+rVV10 had the right sign in 8, and was off by 0.63 eV (39%) on average. Most of the references rest on desorption peaks with an assumed prefactor, and are uncertain by about 15%. The largest misses, on diamond, are each for one mechanism. These checks, and any counts of repeated searches, are from calculations in our DFT code, another code. On our DFT code's structures for 81 cases, VASP's barriers and energies differed from that code's by a mean 0.016 eV in r²SCAN+rVV10 (1.4% of their mean size), by 0.009 eV or less in HSE06-D3(BJ) and RPBE (under 1%), and by 0.031 eV in rev-vdW-DF2 (3%). In the 38 quickest of 64 cases that were repeated whole, r²SCAN+rVV10's values differed by a median 0.013 eV (1%). But three of those searches ended with another path or site, and had values up to fourfold, or 1.5 eV, apart. RPBE has no dispersion term, so can put a state that dispersion binds, as it does a large adsorbed molecule, far too high. The methods' agreement is therefore also counted without it."], "members": [{"member": "(000-1), at two neighbouring top atoms (C–CH₃ and C–H)", "note": "Its own record lists a doubt. One of its bonds parts where no saddle was located, so its value may be too low.", "r²SCAN+rVV10": 3.78, "HSE06-D3(BJ)": 4.04, "rev-vdW-DF2": 3.91, "RPBE": 3.58}, {"member": "(0001), at two neighbouring top atoms (Si–CH₃ and Si–H)", "note": "Its own record lists a doubt.", "r²SCAN+rVV10": 3.43, "HSE06-D3(BJ)": 3.48, "rev-vdW-DF2": 3.18, "RPBE": 3.19}], "agreement": {"margin": 0.03, "all methods but RPBE": {"on_each_member's_sign": {"agree": 2, "disagree": 0}, "on_each_pair's_order": {"agree": 1, "disagree": 0}}, "all methods": {"on_each_member's_sign": {"agree": 2, "disagree": 0}, "on_each_pair's_order": {"agree": 1, "disagree": 0}}, "HSE06-D3(BJ) against r²SCAN+rVV10": {"on_each_member's_sign": {"agree": 2, "disagree": 0}, "on_each_pair's_order": {"agree": 1, "disagree": 0}, "mean_difference": 0.155, "mean_absolute_difference_as_percent_of_the_mean_size": 4.3, "mean_absolute_difference_in_changes_between_members_as_percent_of_their_mean_size": 60.0}, "rev-vdW-DF2 against r²SCAN+rVV10": {"on_each_member's_sign": {"agree": 2, "disagree": 0}, "on_each_pair's_order": {"agree": 1, "disagree": 0}, "mean_difference": -0.06, "mean_absolute_difference_as_percent_of_the_mean_size": 5.3, "mean_absolute_difference_in_changes_between_members_as_percent_of_their_mean_size": 108.6}, "RPBE against r²SCAN+rVV10": {"on_each_member's_sign": {"agree": 2, "disagree": 0}, "on_each_pair's_order": {"agree": 1, "disagree": 0}, "mean_difference": -0.22, "mean_absolute_difference_as_percent_of_the_mean_size": 6.1, "mean_absolute_difference_in_changes_between_members_as_percent_of_their_mean_size": 11.4}}}, {"quantity": "the reaction energy, in eV", "methods_and_checks": ["Plane-wave PAW DFT on slabs in VASP 6.6.1, with no zero-point terms. A learned potential proposed the structures, r²SCAN+rVV10 converged them, and any other method is a single point on those. This sort of step missed our check against measurements. Against 6 measured barriers to the desorption of H₂ from Si, Ge and diamond, and of HCl and HBr from Ge, with zero-point terms added and the lowest of our mechanisms for each, r²SCAN+rVV10 was off by 0.33 eV on average (15% of their mean size), and too high in 4. On the same structures the error was 0.34 eV (15%) in HSE06-D3(BJ), 0.43 eV (19%) in rev-vdW-DF2, 0.49 eV (21%) in RPBE. Of 8 differences over 0.3 eV between those cases, r²SCAN+rVV10 had the right sign in 8, and was off by 0.63 eV (39%) on average. Most of the references rest on desorption peaks with an assumed prefactor, and are uncertain by about 15%. The largest misses, on diamond, are each for one mechanism. These checks, and any counts of repeated searches, are from calculations in our DFT code, another code. On our DFT code's structures for 81 cases, VASP's barriers and energies differed from that code's by a mean 0.016 eV in r²SCAN+rVV10 (1.4% of their mean size), by 0.009 eV or less in HSE06-D3(BJ) and RPBE (under 1%), and by 0.031 eV in rev-vdW-DF2 (3%). In the 38 quickest of 64 cases that were repeated whole, r²SCAN+rVV10's values differed by a median 0.013 eV (1%). But three of those searches ended with another path or site, and had values up to fourfold, or 1.5 eV, apart. RPBE has no dispersion term, so can put a state that dispersion binds, as it does a large adsorbed molecule, far too high. The methods' agreement is therefore also counted without it."], "members": [{"member": "(000-1), at two neighbouring top atoms (C–CH₃ and C–H)", "note": "Its own record lists a doubt.", "r²SCAN+rVV10": 3.32, "HSE06-D3(BJ)": 3.59, "rev-vdW-DF2": 3.51, "RPBE": 2.8}, {"member": "(0001), at two neighbouring top atoms (Si–CH₃ and Si–H)", "note": "Its own record lists a doubt.", "r²SCAN+rVV10": 3.02, "HSE06-D3(BJ)": 3.19, "rev-vdW-DF2": 2.99, "RPBE": 2.34}], "agreement": {"margin": 0.03, "all methods but RPBE": {"on_each_member's_sign": {"agree": 2, "disagree": 0}, "on_each_pair's_order": {"agree": 1, "disagree": 0}}, "all methods": {"on_each_member's_sign": {"agree": 2, "disagree": 0}, "on_each_pair's_order": {"agree": 1, "disagree": 0}}, "HSE06-D3(BJ) against r²SCAN+rVV10": {"on_each_member's_sign": {"agree": 2, "disagree": 0}, "on_each_pair's_order": {"agree": 1, "disagree": 0}, "mean_difference": 0.22, "mean_absolute_difference_as_percent_of_the_mean_size": 6.9, "mean_absolute_difference_in_changes_between_members_as_percent_of_their_mean_size": 33.3}, "rev-vdW-DF2 against r²SCAN+rVV10": {"on_each_member's_sign": {"agree": 2, "disagree": 0}, "on_each_pair's_order": {"agree": 1, "disagree": 0}, "mean_difference": 0.08, "mean_absolute_difference_as_percent_of_the_mean_size": 3.5, "mean_absolute_difference_in_changes_between_members_as_percent_of_their_mean_size": 73.3}, "RPBE against r²SCAN+rVV10": {"on_each_member's_sign": {"agree": 2, "disagree": 0}, "on_each_pair's_order": {"agree": 1, "disagree": 0}, "mean_difference": -0.6, "mean_absolute_difference_as_percent_of_the_mean_size": 18.9, "mean_absolute_difference_in_changes_between_members_as_percent_of_their_mean_size": 53.3}}}]}